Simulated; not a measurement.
{"formula": "Y3BiO7", "space_group": "P-1", "property": "point defect", "of": {"defect": "Bi vacancy", "site": ["Bi", "1b", 0, 0, 0.5]}, "method": {"name": "HSE06 supercell at one k-point, with the atoms held where r²SCAN left them after a search in PBEsol, and corrected for its size", "program": "VASP 6.6.1, with our DFT code for the band gap and the permittivities, and pydefect 0.10.1 for the correction"}, "notes": ["The remaining notes are on the crystal's structure and ground state.", "The gap in r²SCAN is typically 20 to 30% too narrow, by our tests."], "caution": "Some of these results are doubtful; see the notes after them.", "values": {"stable_charges": null, "transition_levels": null}, "structure": {"cell": {"a": 6.497, "b": 6.488, "c": 7.643, "alpha": 73.1, "beta": 89.69, "gamma": 81.3}, "sites": [["Y", "2i", 0.2651, 0.4768, 0.3869], ["Y", "2i", 0.271, 0.4629, 0.8827], ["Y", "2i", 0.462, 0.9944, 0.2516], ["Bi", "1a", 0, 0, 0], ["Bi", "1b", 0, 0, 0.5], ["O", "2i", 0.0672, 0.6517, 0.6206], ["O", "2i", 0.0741, 0.6708, 0.0366], ["O", "2i", 0.1209, 0.9013, 0.2754], ["O", "2i", 0.2964, 0.0712, 0.5145], ["O", "2i", 0.2996, 0.0759, 0.9517], ["O", "2i", 0.4436, 0.3515, 0.1671], ["O", "2i", 0.4545, 0.3624, 0.6555]], "relaxed_in": "r²SCAN", "starting_structure": "a guess, made by putting other elements into another crystal's structure, and relaxing or resizing it with learned potentials"}, "ground_state": {"method": "r²SCAN", "program": "our DFT code", "energy_above_hull_meV_per_atom": 0, "magnetic_order": "none"}, "notes_on_the_results": {"notes": ["Charges from +3 to −5 were calculated, in a supercell of 66 atoms whose images lie 9.9 Å apart. There, at one mean-value k-point, away from Γ, VASP relaxed 78 defect structures with PBEsol, and then, with r²SCAN, the best at each charge that the defect held. A relaxation stops, often at its first step in the second functional, once it is predicted to gain under 4 meV more in the first or 8 meV in the second, and that gain is counted. One that runs out of steps may have up to 50 meV left. The size correction (after Kumagai and Oba) uses a static permittivity of 15 to 21 by axis. Of two sites it is on the one that is lowest at a charge of −5, by 1.31 eV in PBEsol. Its other charges were started only there, and on another site its levels may differ.", "VASP then ran HSE06 on ten of the defect's structures and on the perfect cell, with the atoms held. Those are the states that were stable in r²SCAN or might become so, and the hybrid hasn't tested any other charge. The valence-band top is the perfect cell's highest level, moved by r²SCAN's step from its k-point to the true top, and the gap of 3.0 eV is HSE06's by our DFT code. These values leave out spin–orbit coupling, which widens the ground state's gap by 0.04 eV.", "Its levels in HSE06 aren't settled, since not every run finished soundly.", "Counting from the valence-band top, the study from r²SCAN's energies, in the same gap, has (+3/+2) at 0.77 eV; (+2/−1) at 1.47 eV; (−1/−2) at 1.67 eV; (−2/−5) at 2.17 eV. Not all of that study's levels are settled.", "These further numbers aren't settled. By HSE06's own states, at +3, +2, +1, 0, −1, −2, −3, −4 and −5, (+3/+2) lies 1.04 eV above the valence-band top, (+2/−1) lies 1.52 eV below the conduction-band bottom, (−1/−2) lies 1.43 eV below the conduction-band bottom, the metastable (−4/−5) lies 0.92 eV below the conduction-band bottom and (−2/−5) lies 0.83 eV below the conduction-band bottom.", "The remaining notes are on the crystal's structure and ground state.", "Learned potentials relaxed some other structures of this formula and put them higher, and DFT didn't calculate them, so one may still be lower."], "on_the_method": {"known_error": "This sort of defect wasn't checked systematically, but donors' levels deeper than 0.1 eV were 0.3 eV from measured ones on average, and anion vacancies' 0.5 eV."}}, "run_times": {"this_property": ["Our DFT code, r²SCAN single point (22 atoms, 36 k-points): 11 s on 4 vCPUs (AMD EPYC).", "Our DFT code, HSE06 single point with band energies (22 atoms, 36 k-points, bands at 1 k-point): 3.3 min on 16 vCPUs (AMD EPYC).", "Our DFT code, r²SCAN single point with band energies (22 atoms, 75 k-points, bands at 4 k-points): 8 s on 16 vCPUs (AMD EPYC).", "Our DFT code, r²SCAN DFPT Γ-point phonons, permittivity and Born charges with their ground state (22 atoms, 60 k-points, further k-points of its own for the field's response): 93 s on 16 vCPUs (AMD EPYC).", "pydefect, finite-size charge corrections, 106 runs: 2 to 6 s each on 4 vCPUs, summing to 4.0 min.", "Its runs, timed or not, include those on the perfect crystal, and the semilocal search for the defect's structures."]}}